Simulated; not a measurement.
{"formula": "Ir2VGa", "space_group": "P4/mmm", "property": "magnetic moments under pressure", "method": {"name": "r²SCAN, from cells of slightly less and more volume with the shape and atoms relaxed, at 0 K", "program": "dft", "known_error": "In our tests of r²SCAN on three strongly magnetic metals, the net moment's fall with pressure was within 12% of the measured one in two of them, but three times too small in YFe₂, and in 29 crystals whose d ln m/d ln V was 1 or more, another meta-GGA found no magnetic order in half, and typically differed by a factor of two in the rest."}, "notes": ["The values leave out spin–orbit coupling.", "The remaining notes are on the crystal's structure and ground state.", "r²SCAN can give a metal moments that are too large, or that the real one lacks, and can choose the wrong order."], "caution": "The crystal's structure or ground state is in some doubt; see the notes after the results.", "values": {"log_moment_slope_with_log_volume": 3.83, "hydrostatic_bulk_modulus_GPa": 260}, "structure": {"cell": {"a": 2.822, "c": 6.927}, "sites": [["Ir", "2g", 0, 0, 0.2513], ["V", "1c", 0.5, 0.5, 0], ["Ga", "1d", 0.5, 0.5, 0.5]], "relaxed_in": "r²SCAN", "starting_structure": "a calculated one from the Alexandria database"}, "ground_state": {"method": "r²SCAN", "program": "dft", "energy_above_hull_meV_per_atom": 7, "magnetic_order": "antiferromagnetic"}, "notes_on_the_results": {"notes": ["With 2% less and more volume (steps of 0.02 in ln V), and the shape and atoms relaxed, in the same magnetic order, the pressure changes by +5.45 and −4.94 GPa, which is a bulk modulus of 260 GPa. Each 1% of volume changes a by 0.32% and c by 0.37%.", "The integral of the spin density's size, which is 0.22 μB per atom, changes by −7.78% when squeezed and by +7.54% when stretched, so d ln m/d ln V is 3.83.", "The remaining notes are on the crystal's structure and ground state.", "In its magnetic order, a distortion shifts atoms by up to 0.03 Å, which is averaged out in the structure that is given."]}, "run_times": {"this_property": ["r²SCAN relaxation in a fixed cell, 8 runs (16 atoms, 400 k-points, spin-polarised): from 26 s (1 step) to 7.6 min (5 steps) on 16 vCPUs, summing to 13 min."]}}